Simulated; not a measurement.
{"formula": "SrYMnS4", "space_group": "P-1", "property": "refractive index and optical absorption", "method": {"name": "r²SCAN by independent particles, moved to HSE06's gap, without excitons, local fields, phonons or spin–orbit coupling", "program": "dft", "known_error": "We have no test on magnets, and in our tests on 54 other crystals with direct gaps over 1.2 eV, it missed the refractive index measured below the gap by 3% on average."}, "notes": ["In a magnet one shift for all transitions is crude, and those within an ion's own shell, which colour many such crystals, are missing.", "The onsets share the error of HSE06's gap. In our tests on 44 magnetic insulators of 3d metals, HSE06 missed the measured gap, mostly an edge of absorption, by 0.7 eV on average, and was usually too wide.", "The remaining notes are on the crystal's structure and ground state.", "r²SCAN can choose the wrong magnetic order, or give one to a crystal that really has none."], "caution": "The crystal's structure or ground state is in some doubt; see the notes after the results.", "structure": {"cell": {"a": 6.457, "b": 6.79, "c": 7.985, "alpha": 105.35, "beta": 91.57, "gamma": 103.15}, "sites": [["Sr", "2i", 0.2034, 0.2751, 0.4492], ["Y", "2i", 0.1873, 0.2795, 0.9419], ["Mn", "2i", 0.3562, 0.798, 0.8299], ["S", "2i", 0.0323, 0.5399, 0.7789], ["S", "2i", 0.2325, 0.9784, 0.6526], ["S", "2i", 0.2703, 0.9848, 0.1116], ["S", "2i", 0.494, 0.4927, 0.2176]], "relaxed_in": "r²SCAN", "starting_structure": "a calculated one from the Alexandria database"}, "values": {"refractive_index_at_long_wavelengths": 2.56, "electronic_permittivity": 6.58, "refractive_index_at_589_nm": 2.65, "refractive_index_at_589_nm_by_polarisation": {"at 15° from c": 2.29, "at 31° from b": 2.67, "nearly perpendicular to the bc plane": 2.99}, "birefringence_at_long_wavelengths": 0.38, "birefringence_at_589_nm": 0.695, "abbe_number": null, "onset_of_direct_absorption_at_1_per_μm_eV": 1.7, "onset_above_band_gap_eV": 0.12, "onset_of_direct_absorption_at_10_per_μm_eV": 1.89, "direct_absorption_at_589_nm_per_μm": 9.2, "efficiency_of_an_ideal_solar_cell_0.5_μm_thick_by_direct_absorption_percent": 27.0}, "ground_state": {"method": "r²SCAN", "program": "dft", "energy_above_hull_meV_per_atom": 86, "magnetic_order": "antiferromagnetic"}, "notes_on_the_results": {"notes": ["Every transition is moved up by 0.55 eV, which makes the least direct gap 1.63 eV, as in HSE06. The band gap in HSE06 is 1.58 eV, and without phonons nothing is absorbed between the two.", "The transition across r²SCAN's least direct gap is weak: its Kane energy 2|p|²/m is 0.02 eV, as a mean over polarisations. The first transition at that point whose mean Kane energy is 1 eV or more lies 2.98 eV higher.", "The polarisations' onsets lie close together: their spread, from where one reaches 1 per μm to where all do, is 0.07 eV.", "Up to 9 eV, the mean ε₂, smoothed by 0.1 eV, has peaks of 3.1 at 2.0 eV and 6.8 at 6.7 eV.", "Light of 589 nm lies above the direct gap, so the index there is the real part of a complex one, which we haven't tested and which can change fast with the wavelength. The mean index doesn't rise from 656 nm to 486, where it is 3.10 and 2.61, so it has no Abbe number.", "The mean indices, the absorption, its onsets and the efficiency are from n and k averaged over the three principal polarisations, whose permittivities are the eigenvalues of the complex tensor. The electronic permittivity is the mean of those eigenvalues in the static limit, and so needn't be the mean index squared. At 589 nm the three polarisations have indices of 2.36, 2.62 and 2.99, and coefficients 4πk/λ of 5.6, 8.0 and 14 per μm. The principal polarisations aren't all linear here, so their indices differ from those of linear ones, which give the birefringence. Where the polarisations differ much, a real film or powder can be far from their mean, depending on its grains' size and orientation.", "Sunlight (AM1.5G) offers 26.3 mA/cm² above the band gap of 1.58 eV, of which a film 500 nm thick on a mirror, with no reflection at its front, absorbs 23.0 by direct transitions. With only the radiative loss of a perfect absorber with that gap, a film's efficiency would be 27.0%.", "The remaining notes are on the crystal's structure and ground state.", "The crystal's relaxation began in space group P2_1/m with 14 atoms in the primitive cell, and didn't keep that symmetry.", "Without a U, the gap in r²SCAN of a compound with moments on an open d shell can be several times too narrow."]}, "run_times": {"this_property": ["HSE06 single point with band energies (28 atoms, 12 k-points, bands at 8 k-points, spin-polarised): 3.0 min on 32 vCPUs (Intel Xeon).", "PBEsol+U single point (28 atoms, 6 k-points, spin-polarised): 30 s on 4 vCPUs (Intel Xeon).", "PBEsol+U single point (28 atoms, 6 k-points, spin-polarised): 8 s on 16 vCPUs (Intel Xeon).", "PBEsol+U search for the lowest filling of the orbitals (28 atoms, 6 k-points, spin-polarised, light settings): 25 s on 4 vCPUs (Intel Xeon).", "HSE06 single point with band energies (28 atoms, 12 k-points, bands at 8 k-points, spin-polarised): 24 min on 32 vCPUs (Intel Xeon).", "r²SCAN single point with independent-particle optics (28 atoms, 60 k-points, 181 empty bands, k·p interpolation between the k-points, spin-polarised): 83 min on 16 vCPUs (Intel Xeon).", "r²SCAN single point with independent-particle optics (28 atoms, 60 k-points, 1 k-point for the optics, 101 empty bands, spin-polarised): 19 min on 4 vCPUs (Intel Xeon).", "Together these used 38 vCPU-hours."]}}